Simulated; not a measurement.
{"formula": "Ac2O3", "space_group": "P-3m1", "property": "lattice thermal conductivity", "of": {"temperature_K": 300}, "method": {"name": "the phonons' Boltzmann equation with three-phonon, four-phonon and isotope scattering, and wave-like tunnelling between branches, on forces from r²SCAN", "program": "The DFT code, phono3py 4.13 and FourPhonon 1.3, with our own scripts for the force constants", "known_error": "In our test of r²SCAN near 300 K on 44 crystals that are bonded in three dimensions, it lay typically 13% above single crystals' measured values and 50% above polycrystals', and one in ten was off by a factor of 2."}, "notes": ["The conductivity is a mean over directions, for the perfect lattice as it is at 0 K, whether or not that survives to this temperature.", "The force constants were fitted to the forces in 114 randomly displaced supercells, with Born charges found by perturbation theory with r²SCAN.", "The strongest bonds set the cubic forces' share, which says little of a loosely held atom.", "The carriers' medians are weighted by the heat that each mode carries, and that of the free path needn't be the product of the other two. These medians follow whichever modes still carry the heat, so more scattering can raise them.", "Branches are counted from the lowest at each wavevector.", "The phonons' mesh has 2,475 wavevectors, and a listed mode's share of the heat is that of all its equivalent wavevectors together. The modes nearest Γ also stand for the longer waves that the mesh misses, so their shares, and those of the lowest frequencies, depend on the mesh. The four-phonon rates are sampled at random, so the lifetime and share of a mode that is scattered mostly that way can be far off.", "Tunnelling between branches is in the conductivity, and is left out of the shares of the heat and of the medians.", "Ac is taken as one isotope, and the defects that radioactive decay leaves in a real crystal, which lower its conductivity, are left out.", "Wavevectors q are in the reciprocal axes of the conventional cell.", "The vibrations are calculated without spin–orbit coupling, which can shift them with such heavy atoms.", "The remaining notes are on the crystal's structure and ground state.", "The gap in r²SCAN is typically 20 to 30% too narrow, by our tests.", "With spin–orbit coupling a gap in r²SCAN is usually too narrow, so it needn't be nearer the real one than the gap without."], "structure": {"cell": {"a": 4.095, "c": 6.315}, "sites": [["Ac", "2d", "1/3", "2/3", 0.2453], ["O", "1a", 0, 0, 0], ["O", "2d", "1/3", "2/3", 0.6445]], "relaxed_in": "r²SCAN", "starting_structure": "a measured one from the Crystallography Open Database"}, "values": {"conductivity_W_per_m_K": 3.8, "conductivity_by_axis_W_per_m_K": {"a": 3.9, "b": 3.9, "c": 3.5}, "isotopically_pure_conductivity_W_per_m_K": 3.8, "conductivity_in_100_nm_grains_W_per_m_K": 2.9, "conductivity_by_axis_within_one_100_nm_grain_W_per_m_K": {"a": 3.0, "b": 3.0, "c": 2.6}, "frequency_below_which_heat_is_carried_in_100_nm_grains_cm-1": {"50%": 70, "90%": 297}, "percent_of_heat_by_the_lowest_three_branches_in_100_nm_grains": 61, "lattice_thermal_diffusivity_mm2_per_s": 1.9, "isochoric_heat_capacity_MJ_per_m3_K": 1.99, "heat_carriers": {"median_free_path_nm": 14, "median_speed_km_per_s": 2.3, "median_lifetime_ps": 6.7, "percent_of_heat_capacity_that_carries_half_the_heat": 2.3}, "frequency_below_which_heat_is_carried_cm-1": {"50%": 53, "90%": 233}, "percent_of_heat_by_frequency_cm-1": {"0 to 50": 47, "50 to 100": 29, "100 to 150": 9, "150 to 200": 3, "200 to 250": 3, "250 to 300": 2, "300 to 350": 5, "over 350": 3}, "percent_of_heat_by_branch": {"1": 19, "2": 29, "3": 21, "4": 6, "5": 8, "6": 3, "7 to 15": 13}, "modes_that_carry_the_most_heat": [{"branch": 1, "at": "q = (0, 1/15, 1/11)", "equivalent_wavevectors": 6, "frequency_cm-1": 18, "speed_km_per_s": 2.6, "lifetime_ps": 120, "percent_of_heat": 4.0}, {"branch": 3, "at": "q = (1/15, 0, 0)", "equivalent_wavevectors": 6, "frequency_cm-1": 28, "speed_km_per_s": 4.6, "lifetime_ps": 32, "percent_of_heat": 4.0}, {"branch": 2, "at": "q = (0, 1/15, 1/11)", "equivalent_wavevectors": 6, "frequency_cm-1": 22, "speed_km_per_s": 2.7, "lifetime_ps": 98, "percent_of_heat": 3.4}, {"branch": 3, "at": "q = (1/15, 0, 1/11)", "equivalent_wavevectors": 6, "frequency_cm-1": 38, "speed_km_per_s": 4.7, "lifetime_ps": 20, "percent_of_heat": 2.1}, {"branch": 3, "at": "q = (0, 0, 1/11)", "equivalent_wavevectors": 2, "frequency_cm-1": 17, "speed_km_per_s": 3.6, "lifetime_ps": 97, "percent_of_heat": 1.9}, {"branch": 2, "at": "q = (1/15, 1/15, 1/11)", "equivalent_wavevectors": 12, "frequency_cm-1": 28, "speed_km_per_s": 2.8, "lifetime_ps": 31, "percent_of_heat": 1.9}, {"branch": 1, "at": "q = (1/15, 0, 0)", "equivalent_wavevectors": 6, "frequency_cm-1": 13, "speed_km_per_s": 2.5, "lifetime_ps": 50, "percent_of_heat": 1.8}, {"branch": 2, "at": "q = (1/15, 0, 0)", "equivalent_wavevectors": 6, "frequency_cm-1": 15, "speed_km_per_s": 2.6, "lifetime_ps": 33, "percent_of_heat": 1.3}], "heat_capacity_weighted_anharmonic_linewidth_percent_of_frequency": 3.3, "cubic_forces_at_classical_thermal_displacements_percent_of_harmonic": 15, "four_phonon_percent_of_heat_carrying_phonons_scattering": 17, "tunnelling_percent_of_conductivity": 5}, "ground_state": {"method": "r²SCAN", "program": "dft", "energy_above_hull_meV_per_atom": 0, "magnetic_order": "none"}, "notes_on_the_results": {"notes": ["The conductivity would be 21% higher without four-phonon scattering, and unchanged in the relaxation-time approximation.", "Our own correction for the longest sound waves, which phono3py's mesh samples poorly, gives 8% of the conductivity.", "The grains' walls are taken to scatter every phonon. The conductivity in grains includes 0.18 W/(m K) of tunnelling, which was calculated again with the walls' scattering added to the modes' widths. The values by axis within one grain include tunnelling.", "Tunnelling isn't calculated again for the mean values without four-phonon scattering and with one isotope of each element, but is held at 0.19 W/(m K).", "By the fitted force constants, the lowest optical mode at Γ is 79 cm⁻¹, moving the atoms mostly perpendicular to c, with 99% of its kinetic energy on Ac; and the lowest mode of the waves that double the cell, at A, is 47 cm⁻¹, moving the atoms mostly perpendicular to c, with 96% of its kinetic energy on Ac. A mode can be low because its atoms are heavy, so these shares needn't show which atom is held most loosely.", "A separate calculation of its harmonic spectrum, by frozen waves, found no imaginary mode at its own wavevectors."]}, "run_times": {"this_property": ["Drawing of randomly displaced supercells: 1 s on 4 vCPUs (AMD EPYC).", "r²SCAN single point, 116 runs: from 15 s (20 atoms, 2×2×2 k-mesh) to 52 s (30 atoms, 12 k-points) on 4 vCPUs, summing to 56 min.", "r²SCAN single point, 2 runs (30 atoms, 18 k-points): 19 to 22 s each on 16 vCPUs (AMD EPYC).", "r²SCAN DFPT permittivity and Born charges with their ground state (5 atoms, 144 k-points, 144-point k-mesh for the field's response in a reduced basis, 600-point k-mesh for the sum of the electric susceptibility): 1.8 min on 4 vCPUs (AMD EPYC).", "phono3py and FourPhonon, phonon Boltzmann transport with three-phonon scattering and randomly sampled four-phonon processes, after a fit of force constants to given forces (5 atoms, 2,475 three-phonon q-points): 3.2 min on 16 vCPUs (AMD EPYC).", "Together these used 4.9 vCPU-hours."]}}